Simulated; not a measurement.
{"formula": "SrCu2Si", "space_group": "Cmcm", "property": "orbital make-up of the electronic states", "method": {"name": "r²SCAN, with Löwdin's projections of the states", "program": "our DFT code", "known_error": "In our tests on 61 crystals, our DFT code and VASP agreed within 0.05 eV on a centre and 1 point on a share nine times in ten, but another choice of orbitals often changes a share by 10 to 60% of itself, and typically moves a centre by 0.1 eV, or by 0.3 for an early metal's d and 0.7 for a metal's p."}, "notes": ["Our DFT code projects the states on free atoms' orbitals, made orthogonal by Löwdin's method, and our own script averages over energy, so counts and shares are approximate.", "A shell's centre is the mean energy of the middle 80% of its filled states, over all its element's atoms, and its marks are the means around their 10% and 90% points. Its count includes its share of the bonds, so a formally empty shell has one too.", "Energies are from the Fermi level, and states are counted down to −12 eV, or −17 for Si 3p. A shell may have gaps between its marks, so its centre is a mean and needn't be a level. Weight in a distant band can pull a mark far out, and the centre too.", "Densities of states are of both spins, and are converged to about 5%, except beside narrow peaks and in dips. Those at the Fermi level are averaged over about 0.1 eV, so beside a steep edge they take in its tail.", "The rest of the states lies in shells that aren't named, such as most elements' outer s, or in no orbital, as between the atoms. Most metals' empty p shells aren't projected on, so their neighbours' counts and shares take in part of that weight.", "The empty d shell of Sr is projected on for the shares, and not for the counts.", "The d shell of Sr is wide enough to take in part of the neighbours' states, so its weight at the Fermi level can be too high."], "structure": {"cell": {"a": 4.209, "b": 17.297, "c": 4.183}, "sites": [["Sr", "4c", 0, 0.1061, 0.25], ["Cu", "4c", 0, 0.459, 0.25], ["Cu", "4c", 0, 0.7508, 0.25], ["Si", "4c", 0, 0.3192, 0.25]], "relaxed_in": "r²SCAN", "starting_structure": "a calculated one, made by putting other elements into a structure from the Materials Project or the Crystallography Open Database and relaxing it with the learned potential PET-OMat"}, "values": {"filled_shells": {"Cu 3d": {"electrons_per_atom": 9.8, "centre_eV": -3.23, "lower_mark_eV": -4.1, "upper_mark_eV": -2.3}, "Si 3p": {"electrons_per_atom": 3.6, "centre_eV": -2.79, "lower_mark_eV": -5.1, "upper_mark_eV": -0.4}}, "states_at_the_fermi_level_per_eV_per_atom": 0.46, "mean_states_per_eV_per_atom_in_ranges_from_the_fermi_level": {"−1.5 to 0 eV": 0.44, "−0.3 to 0 eV": 0.46, "0 to 0.3 eV": 0.45, "0 to 1.5 eV": 0.39}, "shares_at_the_fermi_level_percent": {"Si 3p": 36, "Sr 4d": 27, "Cu 3d": 14, "the rest": 23}, "states_at_the_fermi_level_per_eV_per_atom_of_its_element": {"Sr 4d": 0.5, "Cu 3d": 0.13, "Si 3p": 0.66}}, "ground_state": {"method": "r²SCAN", "program": "our DFT code", "energy_above_hull_meV_per_atom": 81, "magnetic_order": "none"}, "notes_on_the_results": {"notes": ["Within 1.5 eV of the Fermi level the density of states, per eV and atom and averaged over about 0.1 eV, is highest (0.49) at −1.35 eV. Within 1.5 eV of the Fermi level it is lowest (0.34) at +1.35 eV.", "The remaining notes are on the crystal's structure and ground state.", "Another structure of this formula, one from Alexandria in space group P6_3/mmc, lies 77 meV per atom below the crystal."]}, "run_times": {"this_property": ["Our DFT code, r²SCAN single point with density of states, 2 runs (8 atoms, 9×9×9 k-mesh, 16×16×16 k-mesh for the density of states): 33 to 53 s each on 16 vCPUs (Intel Xeon).", "Of these, the runs added for the analysis of the shells (methods run: r²SCAN) used 8.8 vCPU-minutes.", "Of these, the runs added for the analysis of the Fermi level (methods run: r²SCAN) used 14 vCPU-minutes.", "A calculation may also rest on runs that weren't added for it."]}}